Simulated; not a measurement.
{"formula": "Pd2SnBi", "space_group": "Pmmn", "property": "Bader charges", "method": {"name": "r²SCAN, with Bader's analysis of the density", "program": "our DFT code", "known_error": "In our tests on over 100 crystals, our DFT code's and VASP's mean charges of an element differed by 0.01 e in the median, and by about 0.3 e at most, in perchlorates, where our DFT code's match a calculation with all the electrons."}, "notes": ["A Bader charge is not an oxidation state: in a salt it's usually smaller, and in an alloy it also counts how the atoms share the space.", "Our own script averages the atoms' charges, and gives any maximum of the density on a bond between two like atoms of a non-metal or metalloid to those atoms.", "Electrons between the atoms, as in an electride, count as an atom's unless the density has a maximum there.", "The values leave out spin–orbit coupling."], "structure": {"origin_choice": 2, "cell": {"a": 4.168, "b": 5.649, "c": 7.249}, "sites": [["Pd", "4e", 0.25, 0.5029, 0.2348], ["Sn", "2a", 0.25, 0.25, 0.9175], ["Bi", "2b", 0.25, 0.75, 0.5841]], "relaxed_in": "r²SCAN", "starting_structure": "a calculated one from the Alexandria database"}, "values": {"mean_charges_e": {"Pd": -0.53, "Sn": 0.67, "Bi": 0.39}, "mean_basin_volumes_Å3": {"Pd": 19.7, "Sn": 20.6, "Bi": 25.4}}, "ground_state": {"method": "r²SCAN", "program": "our DFT code", "energy_above_hull_meV_per_atom": 13, "magnetic_order": "none"}, "run_times": {"this_property": ["Our DFT code, r²SCAN single point with Bader charges (8 atoms, 540 k-points): 30 s on 4 vCPUs (AMD EPYC)."]}}